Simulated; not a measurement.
{"title": "Diffusion of Be through TaB₂, by Ta vacancies", "series": ["Be in conducting borides, oxides and phosphides, on a metal's site", "Guests in TaB₂, on the Ta site"], "method": "Plane-wave PAW DFT in our DFT code, in a neutral periodic cell of the ideal crystal, of fixed size, at 0 K, with no zero-point energy or spin–orbit coupling. The learned potential PET-OMat-S 1.0 proposed starting structures, and gives none of the values. r²SCAN relaxed them with quicker settings: a 2×2×2 k-mesh, a smearing of 0.2 eV, coarser grids, larger cores for a host's late metals, and plane waves that fade out around 390 eV. r²SCAN's energies are single points at those structures, on a 6×6×5 mesh (interpolated from a coarser one) with that cutoff at 390 eV and a search for lower electronic and magnetic states, and are extrapolated from a smearing of 0.1 eV to none. PBEsol, RPBE and optB86b-vdW gave single points on the coarse mesh, with spin only where r²SCAN has moments and with those structures stretched to each one's own lattice, and take r²SCAN's correction for the mesh. Tantalum has 13 valence electrons.", "search": "The potential found 20 forms and tried 113 paths between them. r²SCAN then made 20 relaxations, screened the saddles that could matter by single points, and made 15 climbing-image elastic bands, from bent starts. No saddle's vibrations were calculated. The search allows one vacancy, within 5.6 Å of the guest, and at most one host atom on a wrong site, so it leaves out clusters of vacancies. This is diffusion through the perfect lattice, while in a real film grain boundaries are often much faster.", "definitions": "The migration barrier is the highest saddle of the lowest path found on which the guest can travel without end, over the defect's lowest form. The pair has to travel as a whole, so the vacancy must also get round the guest, or leave it and come back. A binding energy is positive where the two attract. The activation energies are the highest saddle over the lone guest on its site, with and without the cost of making the vacancy, and hold at low temperature while few guests are paired. But where a vacancy costs less than the binding energy, most guests on these sites are paired in equilibrium, so the one with equilibrium vacancies counts from the pair, and equals the migration barrier. Clusters aren't allowed for. A guest that prefers another sort of site has to pay that difference too. A removed host atom joins its own pure element (body-centred cubic Ta; α-rhombohedral B), so energies for different sites aren't for one equilibrium. A relaxation volume is by how much the defect would swell the crystal at a fixed shape (which the bulk modulus also assumes), and directions are on the conventional cell's three axes.", "known_errors": "Against measurements, the main method's activation energies with equilibrium vacancies, taken at a pure element's chemical potential or midway between the two and not at these records' narrower limits, were 51% off on average (2.25 eV, and at worst 101% too high, for Mo in MoSi₂) for 10 cases in TiC, ZrC, NbC, NiAl, MoSi₂, TiSi₂, CoSi₂ and TiN, and 9 were too high. That misses our mark for the values. The other functionals erred alike. The cell's size and the search's limits explain a part. The rest, which wasn't tested, is probably that real samples are off stoichiometry, and diffuse by clusters of defects or along boundaries. So diffusion in a real film may be many decades faster. The barrier wasn't checked apart from the other terms. In tests, a final mesh 1.6 times as dense moved 9 barriers by 0.01 eV on average (0.4% of their size, and 0.03 eV at most), and 21 vacancies' formation energies by 0.03 eV on average (1.4% of their size, and 0.13 eV at most). Cells of twice the size moved 14 barriers by 0.09 eV on average (3.0% of their size, and 0.39 eV at most), and 12 vacancies' formation energies by 0.07 eV on average (2.3% of their size, and 0.29 eV at most). VASP in our DFT code's place moved 7 barriers by 0.01 eV on average (0.3% of their size, and 0.02 eV at most), and 4 vacancies' formation energies by 0.01 eV on average (0.3% of their size, and 0.02 eV at most). The search can miss a lower path or form. Of 53 routes that a test searched again, twice as hard and with other potentials, 4 ended with a saddle or a resting form over 0.1 eV lower, and 2 with one that much higher, by up to 23% of the barrier. Binding energies are less sure in proportion. The denser mesh moved 7 of them by 0.03 eV on average (9% of their size, and 0.06 eV at most), and the larger cells moved 10 by 0.04 eV (10%, and 0.14 eV at most).", "host": {"name": "TaB₂", "structure": "AlB₂ type", "space_group": "P6/mmm (191)", "r²SCAN lattice constants, Å": [3.09, 3.09, 3.304], "r²SCAN bulk modulus, GPa": 315, "supercell": "192 sites, at least 12.36 Å from their images", "formation energy, eV per atom": {"r²SCAN": -0.68, "PBEsol": -0.71, "RPBE": -0.63, "optB86b-vdW": -0.66}, "r²SCAN mean Bader charges, e": {"Ta": 1.53, "B": -0.76}}, "values": {"migration barrier, eV": {"r²SCAN": 5.4, "PBEsol": 5.47, "RPBE": 5.06, "optB86b-vdW": 5.2}, "vacancy's formation energy, eV": {"against pure Ta": {"r²SCAN": 0.17, "PBEsol": 0.76, "RPBE": 0.18, "optB86b-vdW": 0.42}}, "binding energy of the lowest pair, eV": {"r²SCAN": 0.52, "PBEsol": 0.34, "RPBE": 0.47, "optB86b-vdW": 0.48}, "activation energy at a fixed concentration of vacancies, eV": {"r²SCAN": 4.88, "PBEsol": 5.12, "RPBE": 4.59, "optB86b-vdW": 4.73}, "r²SCAN binding energy of a pair 5.35 Å apart, partly with the quicker settings, eV": 0.02, "the path's highest hop that moves the guest": {"in which": "an atom of Ta moves 3.01 Å and the guest moves 1.54 Å", "its top over the lowest pair, eV": {"r²SCAN": 5.4, "PBEsol": 5.47, "RPBE": 5.06, "optB86b-vdW": 5.2}}, "directions": "That barrier is for travel within the (0 0 1) plane or any equivalent. No way in all three dimensions was established. A vacancy that goes further than 5.6 Å from the guest wasn't tried, and might open more directions at that barrier.", "agreement": "r²SCAN, PBEsol, RPBE and optB86b-vdW put the migration barrier from 5.06 to 5.47 eV, a spread of 8% of r²SCAN's value."}, "rates": {"about": "Each is log₁₀ of a rate in s⁻¹, as ν exp(−E/kT) with that functional's energy. ν is 3.9 THz, the frequency in a sine-shaped well of the limiting hop's r²SCAN height, length and mass. That leaves out the entropy and the number of equivalent hops, which can add two or more decades, and an error of 0.1 eV is 0.75 decades at 400 °C.", "one pair's passages over the highest saddle": {"100 °C": {"r²SCAN": -60.3, "PBEsol": -61.2, "RPBE": -55.8, "optB86b-vdW": -57.7}, "400 °C": {"r²SCAN": -27.8, "PBEsol": -28.3, "RPBE": -25.3, "optB86b-vdW": -26.4}, "800 °C": {"r²SCAN": -12.8, "PBEsol": -13.1, "RPBE": -11.2, "optB86b-vdW": -11.8}}}, "the lowest form, in r²SCAN": {"form": "The guest lies off the sites, 1.54 Å from the nearest. Empty sites: Ta (1.5 Å from the guest), Ta (1.6 Å from the guest).", "guest's nearest atoms' distances, Å": {"B": [1.87, 1.87, 1.87, 1.87]}, "guest's Bader charge, e": 1.65, "guest's Bader volume, Å³": 2.0, "guest's moment, μB": 0.0, "relaxation volume, Å³": -5.5, "atoms around the guest (x y z from it, Å)": "B -0.76 -0.44 1.65; B -0.76 -0.44 -1.65; B 0.76 0.43 -1.65; B 0.76 0.43 1.65; Ta -2.28 -1.32 0.00; Ta 2.28 1.31 0.00; B 0.75 2.21 -1.63; B -2.29 0.46 -1.63; B 0.75 2.21 1.63; B -2.29 0.46 1.63; B -0.74 -2.22 1.63; B -0.74 -2.22 -1.63; B 2.30 -0.47 1.63; B 2.30 -0.47 -1.63"}, "the highest saddle, in r²SCAN": {"on a hop in which": "an atom of Ta moves 3.01 Å and the guest moves 1.54 Å", "guest's nearest atoms' distances, Å": {"B": [2.01, 2.01, 2.25, 2.25, 2.26, 2.26], "Ta": [2.47, 2.6, 2.6]}, "guest's Bader charge, e": 1.56, "guest's Bader volume, Å³": 2.2, "guest's moment, μB": 0.0, "relaxation volume, Å³": -0.8, "atoms around the guest (x y z from it, Å)": "B 0.01 1.16 1.65; B 0.01 1.16 -1.65; B -1.50 0.26 1.65; B -1.50 0.26 -1.65; B 1.51 0.25 1.65; B 1.51 0.25 -1.65; Ta 0.00 -2.47 0.00; Ta -1.55 2.09 0.00; Ta 1.56 2.08 0.00; B -1.47 -1.55 1.65; B -1.47 -1.55 -1.65; B 1.48 -1.55 1.65; B 1.48 -1.55 -1.65; Ta -2.98 -0.68 0.00; Ta 2.99 -0.68 0.00; B 0.01 -2.40 2.07; B 0.01 -2.40 -2.07; B 0.01 2.96 1.66; B 0.01 2.96 -1.66; Ta 0.01 -0.58 3.42; Ta 0.01 -0.58 -3.42"}, "path": {"about": "Energies here are r²SCAN's with the quicker settings, over form A, which is the lowest with the final ones. These hops can be repeated without end, and each round advances the guest by 1.55 Å along [1 0 0] on average.", "forms": {"A": {"energy, eV": 0.0, "form": "The guest lies off the sites, 1.54 Å from the nearest. Empty sites: Ta (1.5 Å from the guest), Ta (1.6 Å from the guest)."}}, "hops": [{"from": "A", "to": "A", "in which": "an atom of Ta moves 3.01 Å and the guest moves 1.54 Å", "top, eV": 5.34}]}, "notes_on_the_results": {"doubts": ["In r²SCAN this ideal crystal would gain by forming vacancies at any chemical potentials, so a real one probably differs from it, and nothing is given for an equilibrium."]}, "run_times": ["r²SCAN relaxation of the perfect supercell, in our DFT code (192 atoms): 106 s on 16 vCPUs (AMD EPYC).", "r²SCAN single points at the full cutoff, on the fine mesh with a search for lower electronic states, and on the coarse mesh, in our DFT code, 2 runs (191 to 192 atoms): 726 to 793 s each on 16 vCPUs (AMD EPYC).", "single points in PBEsol, RPBE, optB86b-vdW, in our DFT code, 2 runs (191 to 192 atoms): 202 to 213 s each on 8 vCPUs (AMD EPYC).", "relaxations of a reference crystal or molecule in each functional, in our DFT code, 8 runs (1 to 36 atoms): 5 to 49 s each on 8 vCPUs (AMD EPYC).", "a search for forms and paths with the learned potential PET-OMat-S 1.0, which only proposes structures (191 atoms): 3,619 s on 8 vCPUs (AMD EPYC).", "a stretch of the search for the lowest path, which is many r²SCAN relaxations and elastic bands, in our DFT code (191 atoms): 673 s on one H100.", "r²SCAN single points at the full cutoff, on the fine mesh with a search for lower electronic states, and on the coarse mesh, in our DFT code, 3 runs (191 to 192 atoms): 31 to 47 s each on one H100.", "single points in PBEsol, RPBE, optB86b-vdW, in our DFT code, 2 runs (191 to 192 atoms): 14 s each on one H100.", "a search for single sites' forms with the learned potential PET-OMat-S 1.0, which only proposes structures, 2 runs (191 to 192 atoms): 106 to 785 s each on 4 vCPUs (AMD EPYC, Intel Xeon).", "r²SCAN relaxations of one site, in our DFT code, 2 runs (191 to 192 atoms): 107 to 264 s each on 8 vCPUs (AMD EPYC, AMD EPYC 9755)."]}